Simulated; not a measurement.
{"reaction": "AlMeCl2 + HF → AlFCl2 + CH4", "what": "Exchange of Me in dichloro(methyl)aluminium with HF, in the gas", "ligands": {"Me": "methyl"}, "about": "Each species is calculated as one uncharged molecule in vacuum, in its lowest form found, whatever its form in a real solid, liquid or vapour. Molecules are chosen to fill series, and some have never been made.", "series": ["Exchange of Me in AlMeCl2 with a co-reactant, in the gas"], "method": {"program": "The DFT code, in Gaussian basis sets, with all electrons and scalar relativity (X2C).", "structures": "Shapes, conformers and spins were searched with the learned potential OrbMol-v2. The lowest few of each spin were then relaxed in PBE0-D3(BJ), which also gave the harmonic vibrations. That used x2c-TZVPPall on C and H, and the energies' basis on other atoms.", "energies": "Single points on those structures, each with a search for lower electronic states, in x2c-TZVPPall (quadruple zeta from K on) with added diffuse functions, and with no counterpoise correction. Open shells are unrestricted, and so is a singlet where that lowers it. Each species has the spin that is lowest in ωB97M-V, which is the main method. ωB97M(2) is a double hybrid.", "CCSD(T)": "On restricted Hartree–Fock orbitals, in x2c-TZVPPall, plus MP2's change on going to x2c-QZVPPall with added diffuse functions. Hf to Hg instead have cc-pwCVTZ-PP and cc-pwCVQZ-PP, with core potentials. The valence is correlated, with any shells just under it, and the rest is frozen. It isn't extrapolated to a complete basis.", "thermal_terms": "An ideal gas at 1 bar, of rigid rotors with PBE0-D3(BJ)'s unscaled harmonic vibrations. The entropy of modes under about 100 cm⁻¹ is damped by Grimme's formula. Only one conformer counts, so entropies and free energies of floppy molecules are rough. All the methods share these terms, and the spin–orbit shift.", "charges_and_bond_orders": "Intrinsic charges and spin populations come from the DFT code's own form of intrinsic atomic orbitals, and bond orders are Wiberg–Mayer indices in similar orbitals.", "spin_orbit_coupling": "Only degenerate radicals' first-order lowering is counted, from their PBE0 orbitals, or for a free atom from the DFT code's built-in PBE atom."}, "check_against_measurements": "On 30 measured exchange enthalpies (nearly all the mean, per ligand, of replacing all of a centre's halides, methyls or hydrides with HF or water), ωB97M-V is off by a mean of 5 kJ/mol (11%), and passes the marks that were set beforehand. Its changes between like molecules are 19% off, and 58 of the 58 clear ones have the right sign. The other methods' mean errors are PBE0-D3(BJ) 15% on 32, r²SCAN-D4 10% on 32, ωB97M(2) 9.7%, CCSD(T) 7.6%. Cases that the two ωB97M functionals were probably fitted to don't count for those.", "check_of_the_search": "Of 139 random reactions that were searched again, with 2.5 times the effort and other random starts, 0 of 263 species and 2 of 32 saddles came out over 4 kJ/mol lower. The largest fall in a barrier was 41 kJ/mol (13%). The reaction enthalpies moved by a mean of 0.1 kJ/mol (0.04%). That leaves out 1 whose repeat hadn't ended.", "products_less_reactants": {"enthalpy_at_298_K_kJ_per_mol": {"ωB97M-V": -159.3, "PBE0-D3(BJ)": -151.8, "r²SCAN-D4": -166.4, "ωB97M(2)": -160.8, "CCSD(T)": -165.9}, "agreement": "The 5 values agree on its sign. They span 15 kJ/mol, or 9% of ωB97M-V's.", "its_parts_kJ_per_mol": {"ωB97M-V electronic energy": -163.0, "spin–orbit shift": 0.0, "PBE0-D3(BJ) zero-point energy": 6.2, "heating to 298 K": -2.4}, "PBE0-D3(BJ)_entropy_at_298_K_J_per_mol_K": -20, "ωB97M-V_Gibbs_energy_at_1_bar_kJ_per_mol": {"298 K": -153, "500 K": -150, "700 K": -146}, "D3(BJ)_dispersion's_part_of_PBE0's_value_kJ_per_mol": 3.5}, "barrier": {"path": "One step, in the reactant's spin, in which one molecule of the co-reactant binds to the centre, and passes a hydrogen to the leaving ligand's donor atom. No other mechanism was searched, and one may be faster. Any complex of the two reactants isn't calculated here. Where a Lewis acid meets a base such as NH3 or H2O, the barrier from their complex can be higher by 100 kJ/mol or more.", "search": "It's the lowest found in 16 tries with the learned potential OrbMol-v2, refined in PBE0-D3(BJ). It was followed downhill to both sides in PBE0-D3(BJ) too.", "check_against_measurements": "This kind of step is unchecked, as the check had no such case. A check on 9 measured activation energies (of β-hydride elimination from alkyls of B, Al and Ga, and of the decay of SiH4, Si2H6 and GeH4) missed its marks, as only 5 gave a saddle in PBE0. With ωB97M-V added for such saddles, 9 of the same cases give one, and ωB97M-V is off by a mean of 10 kJ/mol (6.3%), and most on Si2H6, whose saddle lies under its products. Its changes between like molecules are 83% off, and too few are clear for a verdict.", "notes": ["The saddle lies below the separate reactants, which first bind to each other."], "from_the_separate_reactants_to_the_saddle_without_tunnelling": {"enthalpy_at_298_K_kJ_per_mol": {"ωB97M-V": -18.1, "PBE0-D3(BJ)": -23.2, "r²SCAN-D4": -34.3, "ωB97M(2)": -12.7, "CCSD(T)": -13.1}, "agreement": "The 5 values agree on its sign. They span 22 kJ/mol, or 119% of ωB97M-V's.", "its_parts_kJ_per_mol": {"ωB97M-V electronic energy": -13.2, "spin–orbit shift": 0.0, "PBE0-D3(BJ) zero-point energy": 0.9, "heating to 298 K": -5.8}, "PBE0-D3(BJ)_entropy_at_298_K_J_per_mol_K": -153, "ωB97M-V_Gibbs_energy_at_1_bar_kJ_per_mol": {"298 K": 28, "500 K": 59, "700 K": 90}, "D3(BJ)_dispersion's_part_of_PBE0's_value_kJ_per_mol": -5.2}, "saddle_in_PBE0-D3(BJ)": {"imaginary_wavenumber_cm⁻¹": 658, "breaking": [{"bond": "F–H", "length_Å": 1.067, "order": 0.46}, {"bond": "Al–C", "length_Å": 2.035, "order": 0.55}], "forming": [{"bond": "C–H", "length_Å": 1.579, "order": 0.25}, {"bond": "Al–F", "length_Å": 1.888, "order": 0.3}], "moving_hydrogen's_intrinsic_charge_e": 0.43, "centre's_intrinsic_charge_e": 1.14, "atoms_Å": "Al 0.000 0.000 0.000; C -0.972 0.690 1.649; H -0.680 -0.026 2.421; H -2.049 0.842 1.825; H -0.519 1.661 1.856; Cl 1.195 1.395 -0.993; Cl 0.638 -1.987 0.081; F -1.757 0.066 -0.688; H -1.782 0.391 0.328"}}, "rates": {"method": "Transition-state theory for this one path, with no tunnelling or recrossing, for a free precursor molecule in 100 Pa of the co-reactant. It's capped where the step or its reverse would outrun the collisions of hard spheres 5 Å across. Where the two bind by over about 90 kJ/mol, most of the precursor can be held as their complex, and reacts more slowly than this. It's the forward rate alone, in the high-pressure limit, so a small molecule at a reactor's pressure can be far slower, and a surface far faster. The rates aren't checked against measurements, and an error of 10 kJ/mol changes one 8-fold at 300 °C. The methods share their entropies, whose error can be tenfold too, and isn't in the spread.", "200 °C": {"log10_of_the_rate_per_s": {"ωB97M-V": 4.0, "PBE0-D3(BJ)": 4.5, "r²SCAN-D4": 5.8, "ωB97M(2)": 3.4, "CCSD(T)": 3.4}, "spread_across_methods_in_powers_of_ten": 2.4, "in_ωB97M-V": {"set_by": "the saddle", "ΔH_kJ_per_mol": -19, "log10_of_the_prefactor_of_exp(−ΔH/RT)_per_s": 1.9}}, "300 °C": {"log10_of_the_rate_per_s": {"ωB97M-V": 3.7, "PBE0-D3(BJ)": 4.1, "r²SCAN-D4": 5.2, "ωB97M(2)": 3.2, "CCSD(T)": 3.2}, "spread_across_methods_in_powers_of_ten": 2.0, "in_ωB97M-V": {"set_by": "the saddle", "ΔH_kJ_per_mol": -19, "log10_of_the_prefactor_of_exp(−ΔH/RT)_per_s": 1.9}}, "400 °C": {"log10_of_the_rate_per_s": {"ωB97M-V": 3.5, "PBE0-D3(BJ)": 3.9, "r²SCAN-D4": 4.8, "ωB97M(2)": 3.1, "CCSD(T)": 3.1}, "spread_across_methods_in_powers_of_ten": 1.7, "in_ωB97M-V": {"set_by": "the saddle", "ΔH_kJ_per_mol": -19, "log10_of_the_prefactor_of_exp(−ΔH/RT)_per_s": 2.0}}}, "species": [{"species": "AlMeCl2", "name": "dichloro(methyl)aluminium", "formula": "CH3AlCl2", "spin": "singlet", "starts_relaxed": {"by the learned potential": 24, "by DFT, until clearly higher": 3}, "in_PBE0-D3(BJ)": {"bonds_to_the_centre": [{"ligand": "Me", "count": 1, "distances_Å": {"Al–C": 1.927}, "bond_order": 0.84, "relaxed_force_constant_N_per_m": 249, "ligand's_intrinsic_charge_e": -0.35}, {"ligand": "Cl", "count": 2, "distances_Å": {"Al–Cl": 2.09}, "bond_order": 0.95, "relaxed_force_constant_N_per_m": 259, "ligand's_intrinsic_charge_e": -0.37}], "angles_degrees": {"C–Al–Cl": [121, 122], "Cl–Al–Cl": [116]}, "centre's_charge_e": {"intrinsic": 1.09, "Bader": 2.35}, "dipole_moment_D": 2.06, "highest_filled_level_eV": -8.89, "orbital_gap_eV": 7.95, "zero_point_energy_kJ_per_mol": 101.7, "entropy_at_298_K_J_per_mol_K": 343, "strongest_harmonic_infrared_bands_[cm⁻¹,km/mol]": [[421, 20], [569, 106], [664, 36], [701, 89], [720, 125]], "atoms_Å": "Al 0.000 0.000 0.000; C -1.059 0.596 1.495; H -0.999 -0.094 2.337; H -2.108 0.681 1.201; H -0.736 1.586 1.824; Cl 0.456 1.287 -1.582; Cl 0.739 -1.949 -0.143"}}, {"species": "HF", "name": "hydrogen fluoride", "formula": "HF", "smiles": "F", "spin": "singlet"}, {"species": "AlFCl2", "name": "dichlorofluoroaluminium", "formula": "AlCl2F", "spin": "singlet", "starts_relaxed": {"by the learned potential": 16, "by DFT, until clearly higher": 3}, "in_PBE0-D3(BJ)": {"bonds_to_the_centre": [{"ligand": "F", "count": 1, "distances_Å": {"Al–F": 1.633}, "bond_order": 0.65, "relaxed_force_constant_N_per_m": 493, "ligand's_intrinsic_charge_e": -0.6}, {"ligand": "Cl", "count": 2, "distances_Å": {"Al–Cl": 2.064}, "bond_order": 0.98, "relaxed_force_constant_N_per_m": 289, "ligand's_intrinsic_charge_e": -0.35}], "angles_degrees": {"Cl–Al–Cl": [121], "Cl–Al–F": [119]}, "centre's_charge_e": {"intrinsic": 1.3, "Bader": 2.46}, "dipole_moment_D": 0.49, "highest_filled_level_eV": -9.66, "orbital_gap_eV": 8.11, "zero_point_energy_kJ_per_mol": 15.2, "entropy_at_298_K_J_per_mol_K": 311, "strongest_harmonic_infrared_bands_[cm⁻¹,km/mol]": [[201, 23], [232, 56], [438, 7], [636, 213], [886, 146]], "atoms_Å": "Al 0.000 0.000 0.000; F 0.338 0.968 -1.271; Cl 1.447 -0.322 1.436; Cl -1.865 -0.874 0.135"}}, {"species": "CH4", "name": "methane", "formula": "CH4", "smiles": "C", "spin": "singlet"}], "run_times": ["search over shapes, conformers and spins, with the learned potential OrbMol-v2, 4 runs (2 to 7 atoms): 10 to 22 s each on 4 vCPUs (AMD EPYC).", "PBE0-D3(BJ) relaxations and vibrations, in the DFT code, 4 runs (2 to 7 atoms): 4 to 74 s each on 4 vCPUs (AMD EPYC).", "single points in four functionals, with PBE0's charges and bond orders, in the DFT code, 5 runs (2 to 9 atoms): 9 to 43 s each on 4 vCPUs (AMD EPYC).", "CCSD(T) in a triple-zeta basis, and MP2 in a quadruple-zeta one, in the DFT code, 3 runs (4 to 9 atoms): 8 to 41 s each on 8 vCPUs (AMD EPYC, Intel Xeon).", "CCSD(T) in a triple-zeta basis, and MP2 in a quadruple-zeta one, in the DFT code, 2 runs (2 to 5 atoms): 3 to 5 s each on 4 vCPUs (AMD EPYC).", "search for the saddle point, with the learned potential OrbMol-v2 (9 atoms): 116 s on 4 vCPUs (AMD EPYC).", "PBE0-D3(BJ) saddle search and vibrations, in the DFT code (9 atoms): 186 s on 4 vCPUs (AMD EPYC)."]}